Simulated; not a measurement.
{"formula": "Ca4Ti4O11", "space_group": "P1", "property": "band gap", "method": {"name": "HSE06, without phonons or spin–orbit coupling", "program": "dft", "known_error": "In our tests on seven magnetic oxides of Ti or V, HSE06's gap was 0.9 to 2.2 eV wider than the measured one."}, "notes": ["Whether the gap is direct is judged in the zone of the magnetic cell, which is twice as large as the crystal's primitive cell and folds its bands.", "HSE06 can hold up moments and open a false gap in a compound that is really a metal, as many with one d electron or a mixed valence are.", "The remaining notes are on the crystal's structure and ground state.", "r²SCAN+U can choose the wrong magnetic order, or give one to a crystal that really has none.", "A U can give moments to a compound with one d electron that really has none, as it does the metal SrVO₃, and VO₂, whose ions really pair."], "structure": {"cell": {"a": 5.392, "b": 5.497, "c": 7.632, "alpha": 90.22, "beta": 89.75, "gamma": 89.52}, "sites": [["Ca", "1a", 0, 0, 0], ["Ca", "1a", 0.0035, 0.0814, 0.4978], ["Ca", "1a", 0.5033, 0.595, 0.5011], ["Ca", "1a", 0.5252, 0.4962, 0.0164], ["Ti", "1a", 0.0119, 0.541, 0.2529], ["Ti", "1a", 0.504, 0.0456, 0.2566], ["Ti", "1a", 0.5132, 0.0259, 0.7626], ["Ti", "1a", 1.0031, 0.5452, 0.7554], ["O", "1a", 0.0932, 0.5562, 1.0037], ["O", "1a", 0.2081, 0.8579, 0.7125], ["O", "1a", 0.2215, 0.8345, 0.2923], ["O", "1a", 0.3054, 0.339, 0.2978], ["O", "1a", 0.4206, 0.0747, 1.0061], ["O", "1a", 0.5761, 0.0313, 0.5051], ["O", "1a", 0.6934, 0.7453, 0.7983], ["O", "1a", 0.7223, 0.7579, 0.217], ["O", "1a", 0.7779, 0.25, 0.7957], ["O", "1a", 0.8022, 0.2547, 0.2135], ["O", "1a", 0.9395, 0.5208, 0.5028]], "relaxed_in": "r²SCAN+U (U = 1.4 eV on Ti)", "starting_structure": "a calculated one from the Open Quantum Materials Database"}, "values": {"band_gap_eV": 0.61, "gap_type": "indirect", "least_direct_gap_eV": 0.91, "sizes_of_the_largest_moments_within_atomic_spheres_μB": {"Ti": 0.69}}, "ground_state": {"method": "r²SCAN+U", "program": "dft", "energy_above_hull_meV_per_atom": 72, "band_gap_eV": 0.19, "magnetic_order": "antiferromagnetic"}, "run_times": {"this_property": ["HSE06 single point with band energies, 3 runs (38 atoms, 18 k-points, spin-polarised): from 15 min (bands at 3 k-points) to 33 min (bands at 7 k-points) on 16 vCPUs (AMD EPYC), summing to 69 min.", "PBEsol+U single point, 2 runs (38 atoms, 6 k-points, spin-polarised): 25 to 60 s each on 4 vCPUs (AMD EPYC).", "PBEsol+U search for the lowest filling of the orbitals (38 atoms, 6 k-points, spin-polarised, light settings): 2.1 min on 4 vCPUs (AMD EPYC).", "Together these used 19 vCPU-hours."]}}